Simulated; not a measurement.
{"formula": "Ba2Pt6SnP", "space_group": "C2/m", "property": "optical response and colour of a metal", "method": {"name": "r²SCAN", "program": "dft", "known_error": "In our tests on 21 metals, its reflectance near 633 nm missed the measured one by 4 percentage points in the median, but by 19 to 28 in copper, TiN and AuAl₂, and in an earlier test by 38 in VN."}, "notes": ["The spectrum is that of independent particles, without local fields or spin–orbit coupling. The free electrons' damping isn't calculated, but taken as 0.1 eV. The transitions between bands are smeared by 0.1 eV, and their lifetimes, which would smooth peaks and dips, are left out.", "A reflectance is a flat surface's at normal incidence, and the colour is that of its mirror reflection in daylight. They and ε are means over polarisations. The film is free-standing and has that mean ε, and the sunlight is AM1.5G. The sphere is far smaller than the wavelength, and a value for a range is a mean over photon energy.", "The lowest plasmon is taken as the first energy at which ε₁ rises through zero with an ε₂ under 2, or under 5 if that zero is sharp. The strongest peak of energy loss can lie far higher. Over 8 eV ε₁ often grazes zero, so the plasmon can be many eV wide, and another zero could have counted. Its energy hasn't been tested against measurement."], "values": {"unscreened_plasma_energy_of_free_electrons_eV": 3.5, "least_unscreened_plasma_energy_over_polarisations_eV": 2.61, "polarisation_of_plasmon_and_onset": "in the direction in which the crystal conducts best", "lowest_plasmon_eV": 11.57, "interband_onset_eV": null, "reflectance_percent": {"450 nm": 48, "550 nm": 52, "633 nm": 53, "650 nm": 53}, "permittivity_at_633_nm": {"ε1": 0.83, "ε2": 19}, "interband_ε2": {"0.5 eV": 35, "0.75 eV": 31, "1 eV": 27, "1.25 eV": 21, "1.5 eV": 19, "2 eV": 19, "3 eV": 12, "5 eV": 5.2}, "colour_CIELAB": {"L*": 77, "a*": -1, "b*": 3, "C*": 3}, "sunlight_absorbed_by_an_opaque_piece_percent": 46, "daylight_through_a_10_nm_film_percent": 26, "width_of_hyperbolic_range_eV": 0.0, "absorption_of_a_small_sphere_in_water_um2_per_um3": {"400 to 700 nm": 18, "700 to 1350 nm": 6.1}, "mean_interband_ε2_from_800_to_2500_nm": 26}, "structure": {"cell": {"a": 11.906, "b": 5.785, "c": 7.999, "beta": 126.23}, "sites": [["Ba", "4i", 0.2597, 0, 0.8236], ["Pt", "4i", 0.255, 0, 0.3587], ["Pt", "8j", 0.0414, 0.2459, 0.3141], ["Sn", "2a", 0, 0, 0], ["P", "2d", 0, 0.5, 0.5]], "relaxed_in": "r²SCAN", "starting_structure": "a calculated one from the Alexandria database"}, "ground_state": {"method": "r²SCAN", "program": "dft", "energy_above_hull_meV_per_atom": 47, "magnetic_order": "none"}, "notes_on_the_results": {"notes": ["The free electrons' plasma energy is 3.50 eV (3.9 at 6° from a, 3.8 along b and 2.6 nearly perpendicular to the ab plane). The plasmon is given for light polarised in the direction in which the crystal conducts best. That polarisation's ε₁ first rises through zero at 1.33 eV, but with an ε₂ of 21 that is too damped to count as a plasmon. The lowest zero that is sharp, or has little loss, is the plasmon at 11.57 eV.", "For light polarised in the direction in which the crystal conducts best, the ε₂ of the transitions between bands is already over 1 at 0.3 eV, the lowest energy that is looked at, so no onset is given. A clear window, in which it stays under 1 just above the plasmon, is looked for only where the plasmon lies under 5 eV.", "At 633 nm, by axis, ε is −1.8 + 22i at 11° from a, −0.50 + 17i along b and 4.8 + 20i at 47° from c. Depending on the polarisation, the reflectance runs from 50 to 57%, a contrast of 7 points.", "The absorption of a small sphere of it in water has no strong, clear peak between 0.5 and 5 eV, but rises to 63 μm² per μm³ by 5 eV. The sphere's plasmon needs ε₁ near −3.5 and a small ε₂.", "From 5.17 eV to 5.83 eV, ε₁ is negative for one polarisation and positive for another, and that is the widest of several such stretches. But to count as hyperbolic it has to be larger in size than ε₂ in both, and no such range is 0.05 eV wide. Within that stretch it comes nearest at 5.68 eV, where ε is −0.12 + 4.8i along b and 1.4 + 5.2i nearly perpendicular to the bc plane."]}, "run_times": {"this_property": ["r²SCAN single point with independent-particle optics (10 atoms, 288 k-points, 144-point k-mesh for the optics, 178 bands, k·p interpolation between the k-points): 80 s on 16 vCPUs (Intel Xeon)."]}}